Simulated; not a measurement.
{"formula": "Tl2MoBr6", "space_group": "I4/m", "property": "band gap", "method": {"name": "HSE06, without phonons or spin–orbit coupling", "program": "dft", "known_error": "In our one test on a magnet of a 4d or 5d metal HSE06's gap was about 2 eV wider than the measured one, and in 44 magnetic insulators of 3d metals it missed by 0.7 eV on average."}, "notes": ["Whether the gap is direct is judged in the zone of the magnetic cell, which is twice as large as the crystal's primitive cell and folds its bands.", "Spin–orbit coupling, which is left out, may narrow or close this gap.", "In our tests on 202 insulators with thallium, it took 0.15 eV off the gap in the median, and up to 1.0.", "An atomic sphere holds only a third to three quarters of a 4d or 5d ion's spin.", "The remaining notes are on the crystal's structure and ground state.", "r²SCAN+U+rVV10 can choose the wrong magnetic order, or give one to a crystal that really has none.", "With a U, an order of the d orbitals can distort a crystal far more than it really does."], "caution": "The crystal's structure or ground state is in some doubt; see the notes after the results.", "values": {"band_gap_eV": 0.9, "gap_type": "indirect", "least_direct_gap_eV": 1.32, "band_gap_with_spin_orbit_eV": null, "sizes_of_the_largest_moments_within_atomic_spheres_μB": {"Mo": 1.5}}, "structure": {"cell": {"a": 6.995, "c": 11.126}, "sites": [["Tl", "4d", 0, 0.5, 0.25], ["Mo", "2a", 0, 0, 0], ["Br", "4e", 0, 0, 0.2339], ["Br", "8h", 0.1993, 0.3019, 0]], "relaxed_in": "r²SCAN+U+rVV10 (U = 2.7 eV on Mo)", "starting_structure": "a calculated one, made by putting other elements into a structure from the Materials Project or the Crystallography Open Database and relaxing it with the learned potential PET-OMat"}, "ground_state": {"method": "r²SCAN+U+rVV10", "program": "dft", "energy_above_hull_meV_per_atom": 19, "band_gap_eV": 0.51, "band_gap_with_spin_orbit_eV": 0.44, "magnetic_order": "antiferromagnetic"}, "notes_on_the_results": {"notes": ["HSE06 with spin–orbit coupling isn't set up here for magnets. The change that the coupling makes in r²SCAN+U+rVV10 would leave a gap of 0.84 eV, but what it does to this partly filled shell there needn't hold in HSE06.", "The remaining notes are on the crystal's structure and ground state.", "The crystal's relaxation began in space group Fm-3m with 9 atoms in the primitive cell, and didn't keep that symmetry.", "The gap in r²SCAN+U+rVV10 may be too narrow, but a U on Mo or W can also open a gap in a crystal that is really a metal."]}, "run_times": {"this_property": ["HSE06 single point with band energies, 2 runs (18 atoms, 18 k-points, bands at 7 k-points, spin-polarised): 44 to 68 s each on 32 vCPUs (Intel Xeon).", "PBEsol+U single point, 5 runs (18 atoms, 9 k-points, spin-polarised): 11 to 33 s each on 4 vCPUs (Intel Xeon), summing to 87 s.", "PBEsol+U search for the lowest filling of the orbitals (18 atoms, 9 k-points, spin-polarised, light settings): 2.6 min on 4 vCPUs (Intel Xeon).", "Together these used 76 vCPU-minutes."]}}